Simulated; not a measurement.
{"step": "CHCHCCHCHO* + O* → CHCHCCHCO* + OH*", "face": "Cu(111)", "about": "Part of a network of reactions for the thermal atomic layer deposition of Cu on itself. The slab was cut from the crystal at rev-vdW-DF2's lattice (a = 3.608 Å), and is 6.2 Å thick, with its lowest 50% of atoms held. In rev-vdW-DF2's tests of this slab with Cl, CO and an adatom, a finer k-mesh than the energies' moved an energy of adsorption by up to 0.02 eV (1.4%), a wider cell (where the site was the same) by 0.03 eV (2.2%), and more held layers by 0.04 eV (3.0%), where the percentages are of those energies' mean size.", "method": "Plane-wave PAW DFT in our DFT code. rev-vdW-DF2 made the structures and vibrations, from starts that learned potentials proposed, and r²SCAN+rVV10, optB88-vdW and RPBE are single points on those structures. optB88-vdW is close kin to rev-vdW-DF2, so their agreement shows little, and RPBE has no dispersion, so it binds large fragments too weakly. A star marks what is adsorbed. Each fragment is alone in its cell on a clean face, where a film that grows is crowded and rough. Energies are electronic, with no zero-point energy unless they say so. The slab is Cu64, with its lowest 32 atoms held, in a cell of 0.90 nm² by 22.5 Å, with a dipole correction. Its k-mesh is 2×2 shifted for structures and 4×4 shifted for energies, which are extrapolated from a Gaussian smearing of 0.2 eV. Each energy had a search for lower electronic states. rev-vdW-DF2's also tested for a magnet, and the other methods have spin only where it found one. Wavenumbers are with the slab held still, so by the reduced mass the stretch of a bond to one of its atoms is too low, by up to about half where that atom is much the lighter. Reactants and products are each at their lowest found, and apart, from runs that aren't among those timed here. Atoms count as bonded within 1.22 times the sum of their covalent radii plus 0.1 Å, and hollows of different stacking aren't told apart.", "search": "The learned potential PET-MAD began 18 scans and 40 guesses with the bonds half made, and refined the lowest, which it also tried at 24 other places. Another learned potential climbed from 32 copies of the lowest tops. DFT tried 3 of the lowest paths, and a lower one may exist. Moves between sites and conformers are taken to be faster than the step. One calculator jumped between all these structures, which is the likely cause of any warning on its trajectory's energy.", "known_errors": ["Against 15 barriers of small molecules on Ru, Rh, Ir and NiAl, derived from measurements (three are those of functionals that match molecular beams, one of them RPBE), the mean absolute error was 0.41 eV (46% of the mean size) in rev-vdW-DF2, 0.50 (55%) in r²SCAN+rVV10, 0.35 (39%) in optB88-vdW and 0.16 (18%) in RPBE. On average rev-vdW-DF2 put the 7 from the gas 0.56 eV (77%) too low, the 5 splittings on the surface 0.29 eV (31%) too low and the 3 recombinations 0.28 eV (22%) too high. In rev-vdW-DF2, 29 differences between them of over 0.2 eV (0.87 on average) were 58% off, and 86% had the right sign. So rev-vdW-DF2 missed our pass mark (0.2 eV and 25%, with differences under 50% off and 85% right in sign). RPBE met it. Trends between faces are barely tested. No measured case had a halogen, a precursor or a large ligand, or was on Mo or a silicide.", "A random 162 steps were searched again on PET-MAD alone, about three times as hard and from another seed. In rev-vdW-DF2 its top was over 0.1 eV lower (about 14% of a typical barrier) in 24, and that much higher in 11. Only 10 of the lower ones were converged saddles that lead to the products, and those were at most 0.5 eV lower.", "As a test of the program alone, VASP made r²SCAN+rVV10 single points on the same structures for 1099 steps of smaller fragments without spin. Its barriers differed from our DFT code's by a mean 0.004 eV (0.6% of their mean size), and by at most 0.03."], "outcome": "The top is a saddle that was converged on DFT's forces, with a negative curvature along its mode. DFT relaxations from its two sides gave the structures before and after it. Those could stop at 0.05 eV/Å, so either may be a shelf and no true minimum.", "top_above_the_reactants_eV": {"rev-vdW-DF2": 1.12, "r²SCAN+rVV10": 1.23, "optB88-vdW": 1.19, "RPBE": 1.17, "range": "0.11 eV, 9% of their mean size (0.11 eV without RPBE)"}, "reaction_energy_eV": {"rev-vdW-DF2": -0.1, "r²SCAN+rVV10": -0.12, "optB88-vdW": -0.03, "RPBE": -0.06, "range": "0.09 eV, of values near zero (0.09 eV without RPBE)", "signs": "too near zero to tell"}, "rates": {"about": "By transition-state theory, at kT/h over the highest in free energy of the top and the two sides, with no tunnelling, diffusion or count of equivalent paths. Where two fragments meet, a constant is per site, and is to be multiplied by both coverages. The adsorbate's atoms vibrate harmonically on a rigid slab, with imaginary modes and those under 50 cm⁻¹ raised to that, which understates the entropy of what is loosely bound.", "°C": [200, 300, 400], "forward": {"rev-vdW-DF2_zero_point_change_to_the_top_eV": -0.18, "rev-vdW-DF2_prefactor_over_the_top_at_300_°C_per_s": "7.8e+12", "log10_rate_constant_per_s": {"rev-vdW-DF2": [2.9, 4.7, 6.0], "r²SCAN+rVV10": [1.7, 3.7, 5.2], "optB88-vdW": [2.1, 4.0, 5.4], "RPBE": [2.3, 4.2, 5.6], "range": [1.2, 1.0, 0.8], "range_without_RPBE": [1.2, 1.0, 0.8]}}, "backward": {"rev-vdW-DF2_zero_point_change_to_the_top_eV": -0.12, "rev-vdW-DF2_prefactor_over_the_top_at_300_°C_per_s": "2.7e+12", "log10_rate_constant_per_s": {"rev-vdW-DF2": [0.8, 2.9, 4.3], "r²SCAN+rVV10": [-0.6, 1.7, 3.3], "optB88-vdW": [0.7, 2.7, 4.2], "RPBE": [0.7, 2.7, 4.2], "range": [1.4, 1.2, 1.0], "range_without_RPBE": [1.4, 1.2, 1.0]}}}, "in_rev-vdW-DF2": {"apart": {"CHCHCCHCHO*": "C to 3 Cu; C to 1 Cu (×2); C to 2 Cu; O to 1 Cu", "O*": "O to 3 Cu", "CHCHCCHCO*": "C to 3 Cu (×3); C to 1 Cu (×2); O to 1 Cu", "OH*": "O to 3 Cu"}, "along_the_path": {"before": {"eV_against_the_top_on_the_structures_mesh": -0.65, "parting_C8–H9_Å": 1.12, "forming_H9–O11_Å": 2.21, "bonded": "C to 3 Cu (×2); C to 1 Cu (×2); O to 1 Cu; O to 3 Cu"}, "top": {"eV_against_the_top_on_the_structures_mesh": 0.0, "parting_C8–H9_Å": 1.39, "forming_H9–O11_Å": 1.31, "bonded": "C to 3 Cu; C to 1 Cu (×3); C to 2 Cu; H to 1 Cu; O to 1 Cu; O to 3 Cu"}, "after": {"eV_against_the_top_on_the_structures_mesh": -1.12, "parting_C8–H9_Å": 4.11, "forming_H9–O11_Å": 0.97, "bonded": "C to 3 Cu (×3); C to 1 Cu; O to 3 Cu"}}, "at_the_top": {"bonds_to_the_slab_Å": {"C1–Cu(s)": [1.99, 2.16, 2.26], "C3–Cu(s)": [2.26], "C5–Cu(s)": [1.97, 2.3], "C6–Cu(s)": [2.25], "C8–Cu(s)": [2.16], "H9–Cu(s)": [1.85], "O10–Cu(s)": [2.12], "O11–Cu(s)": [1.91, 1.92, 2.22]}, "own_bonds_Å": {"C1–C3": 1.4, "C3–C5": 1.44, "C5–C6": 1.41, "C6–C8": 1.45, "C8–H9": 1.39, "C8–O10": 1.28}, "bader_charge_e": -1.88, "bader_charges_e": {"C1": -0.38, "C3": -0.06, "C5": -0.27, "C6": -0.11, "C8": 0.5, "O10": -1.08, "O11": -0.98}, "work_function_eV": {"clean": 5.02, "with_it": 4.96}, "d_band_centre_of_the_bonded_atoms_when_clean_eV": -2.44, "largest_move_of_a_slab_atom_Å": 0.14, "wavenumbers_cm-1": "1546i 98 128 168 184 218 250 272 322 354 368 377 424 434 457 530 645 737 813 905 1024 1050 1141 1177 1190 1227 1240 1333 1354 1380 2927 2956 2968", "structure_Å": "C1 0.00 0.00 1.58; H2 0.14 0.91 2.19; C3 -0.83 -0.96 2.18; H4 -1.33 -0.70 3.13; C5 -1.08 -2.27 1.63; C6 -2.09 -3.08 2.19; H7 -2.72 -2.72 3.02; C8 -2.26 -4.46 1.81; H9 -1.05 -5.14 1.68; O10 -3.29 -5.17 2.10; O11 0.02 -5.80 1.33; Cu(s) -1.46 -0.49 0.06; Cu(s) 1.19 -0.53 0.08; Cu(s) -0.15 1.63 0.03; Cu(s) -2.69 -2.73 0.05; Cu(s) -0.08 -2.77 0.01; Cu(s) -1.44 -4.98 -0.12; Cu(s) -3.98 -5.02 0.09; Cu(s) -0.15 -7.27 0.10; Cu(s) 1.22 -4.94 0.11"}}, "run_times": ["a search for a fragment's poses with the learned potential PET-MAD (74 atoms): 931 s on 16 vCPUs (Intel Xeon).", "a search for a step's saddles with the learned potential PET-MAD (75 atoms): 1,522 s on 16 vCPUs (AMD EPYC).", "rev-vdW-DF2 search for a saddle and its ends in our DFT code, with the learned potential PET-MAD choosing the steps (75 atoms): 760 s on 16 vCPUs (Intel Xeon).", "rev-vdW-DF2 relaxation of a slab in our DFT code (64 atoms): 33 s on 16 vCPUs (AMD EPYC).", "rev-vdW-DF2 single point on a slab in our DFT code, with a search for lower electronic states, 3 runs (64 to 75 atoms): 61 to 961 s each on 16 vCPUs (AMD EPYC, Intel Xeon).", "r²SCAN+rVV10 single point on a slab in our DFT code, with a search for lower electronic states, 2 runs (64 to 75 atoms): 156 to 269 s each on 16 vCPUs (AMD EPYC).", "optB88-vdW single point on a slab in our DFT code, with a search for lower electronic states, 2 runs (64 to 75 atoms): 51 to 71 s each on 16 vCPUs (AMD EPYC).", "RPBE single point on a slab in our DFT code, with a search for lower electronic states, 2 runs (64 to 75 atoms): 42 to 71 s each on 16 vCPUs (AMD EPYC).", "searches for saddles and their ends with a learned potential, and not DFT (75 atoms): 27 s on one shared H100.", "rev-vdW-DF2 force constants of an adsorbate by finite differences in our DFT code, 2 runs (75 atoms): 396 to 512 s each on 16 vCPUs (AMD EPYC)."]}